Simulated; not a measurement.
{"formula": "CaMnO2", "space_group": "R-3m", "property": "Bader charges", "method": {"name": "r²SCAN+U (U = 1.7 eV on Mn), with Bader's analysis of the density", "program": "our DFT code", "known_error": "In our tests on over 100 crystals, our DFT code's and VASP's mean charges of an element differed by 0.01 e in the median, and by about 0.3 e at most, in perchlorates, where our DFT code's match a calculation with all the electrons."}, "notes": ["A Bader charge is not an oxidation state: in a salt it's usually smaller, and in an alloy it also counts how the atoms share the space.", "Our own script averages the atoms' charges, and gives any maximum of the density on a bond between two like atoms of a non-metal or metalloid to those atoms.", "The remaining notes are on the crystal's structure and ground state.", "In our tests on oxides of divalent Mn or Ni, the gap in r²SCAN with a U was mostly too narrow, by up to 1.8 eV.", "r²SCAN+U can choose the wrong magnetic order, or give one to a crystal that really has none."], "caution": "The crystal's structure or ground state is in some doubt; see the notes after the results.", "values": {"mean_charges_e": {"Ca": 1.51, "Mn": 1.47, "O": -1.49}, "mean_basin_volumes_Å3": {"Ca": 11.0, "Mn": 10.3, "O": 13.9}}, "structure": {"cell": {"a": 3.277, "c": 15.836}, "sites": [["Ca", "3a", 0, 0, 0], ["Mn", "3b", 0, 0, 0.5], ["O", "6c", 0, 0, 0.2457]], "relaxed_in": "r²SCAN+U (U = 1.7 eV on Mn)", "starting_structure": "a calculated one from the Materials Project"}, "ground_state": {"method": "r²SCAN+U", "program": "our DFT code", "energy_above_hull_meV_per_atom": 23, "magnetic_order": "antiferromagnetic"}, "notes_on_the_results": {"notes": ["The remaining notes are on the crystal's structure and ground state.", "In its magnetic order, a distortion shifts atoms by up to 0.02 Å, which is averaged out in the structure that is given."]}, "run_times": {"this_property": ["Our DFT code, r²SCAN+U single point with Bader charges (16 atoms, 216 k-points, spin-polarised): 21 s on 16 vCPUs (AMD EPYC)."]}}